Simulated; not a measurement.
{"series": "A free film of a compound in the phase tetragonal (P4₂/nmc) with (101) faces, 3 layers of cations thick, at its crystal's own lattice, bare", "what_changes": "the compound", "about": "These values are gathered from the members' own records, and the series may have further members that aren't given here. A pair of members is compared in the methods that have both. The methods disagree on it if two put it in opposite orders, each by more than any stated margin, and it's otherwise too close to tell if one is within that margin. Signs are counted likewise. A percentage is null where the mean size is within the margin. Agreement between methods doesn't show that they're right.", "quantities": [{"quantity": "the mean surface energy of its two faces, in J/m²", "methods_and_checks": ["Single points, in VASP unless another code is named, on r²SCAN+rVV10 structures that the learned potential PET-MAD searched, at 0 K with static nuclei. One-shot HSE06 is HSE06's energy and levels on r²SCAN+rVV10's orbitals, without self-consistency. r²SCAN+rVV10's bare surface energies, as means over Wulff shapes, against 17 measured on oxides, nearly all by calorimetry on powders: 28% off on average (our mark is 25%), and 7 are too large in size; the changes between them are 79% off (mark 50%), and 37 of 49 go the right way. This missed our marks. The measurements disagree too: monoclinic ZrO2 has 3.45 J/m² by its heat of solution (Radha et al., 2009), and 1.93 by that of adsorbing water (Drazin and Castro, 2015). r²SCAN+rVV10's shifts of the outer atoms, against 18 from diffraction on TiO2, Al2O3, MgO and ZnO: 64% off on average (our mark is 40%), and 12 are too large in size; 16 of 18 have the right sign. This missed our marks. A search with twice the effort, from another seed, found a lower form, by over 0.02 J/m², in 0 of 40 bare films that keep their phase. The largest gain was 0.00 J/m², or 0% of their mean surface energy. The records give the forms so found, but a film with no such start may have missed as much."], "members": [{"member": "HfO2", "note": "A film that we count as having left this phase is 0.05 J/m² lower in r²SCAN+rVV10.", "r²SCAN+rVV10": 1.543, "r²SCAN": 1.305, "PBEsol": 1.232, "LDA": 1.468, "one-shot HSE06": 1.193, "HSE06": 1.19}, {"member": "ZrO2", "r²SCAN+rVV10": 1.447, "r²SCAN": 1.227, "PBEsol": 1.182, "LDA": 1.407, "one-shot HSE06": 1.149, "HSE06": 1.148}, {"member": "Hf0.5Zr0.5O2", "note": "A film that we count as having left this phase is 0.02 J/m² lower in r²SCAN+rVV10.", "r²SCAN+rVV10": 1.494, "r²SCAN": 1.265, "PBEsol": 1.208, "LDA": 1.437, "one-shot HSE06": 1.17, "HSE06": 1.168, "PBEsol in Quantum ESPRESSO": 1.233}], "agreement": {"margin": 0.02, "all methods": {"on_each_member's_sign": {"agree": 3, "disagree": 0}, "on_each_pair's_order": {"agree": 2, "disagree": 0, "too_close_to_tell": 1}}, "r²SCAN against r²SCAN+rVV10": {"on_each_member's_sign": {"agree": 3, "disagree": 0}, "on_each_pair's_order": {"agree": 3, "disagree": 0}, "mean_difference": -0.229, "mean_absolute_difference_as_percent_of_the_mean_size": 15.3, "mean_absolute_difference_in_changes_between_members_as_percent_of_their_mean_size": 18.8}, "PBEsol against r²SCAN+rVV10": {"on_each_member's_sign": {"agree": 3, "disagree": 0}, "on_each_pair's_order": {"agree": 3, "disagree": 0}, "mean_difference": -0.287, "mean_absolute_difference_as_percent_of_the_mean_size": 19.2, "mean_absolute_difference_in_changes_between_members_as_percent_of_their_mean_size": 47.9}, "LDA against r²SCAN+rVV10": {"on_each_member's_sign": {"agree": 3, "disagree": 0}, "on_each_pair's_order": {"agree": 3, "disagree": 0}, "mean_difference": -0.0573, "mean_absolute_difference_as_percent_of_the_mean_size": 3.8, "mean_absolute_difference_in_changes_between_members_as_percent_of_their_mean_size": 36.5}, "one-shot HSE06 against r²SCAN+rVV10": {"on_each_member's_sign": {"agree": 3, "disagree": 0}, "on_each_pair's_order": {"agree": 3, "disagree": 0}, "mean_difference": -0.324, "mean_absolute_difference_as_percent_of_the_mean_size": 21.7, "mean_absolute_difference_in_changes_between_members_as_percent_of_their_mean_size": 54.2}, "HSE06 against r²SCAN+rVV10": {"on_each_member's_sign": {"agree": 3, "disagree": 0}, "on_each_pair's_order": {"agree": 2, "disagree": 0, "too_close_to_tell": 1}, "mean_difference": -0.326, "mean_absolute_difference_as_percent_of_the_mean_size": 21.8, "mean_absolute_difference_in_changes_between_members_as_percent_of_their_mean_size": 56.2}}}, {"quantity": "the film's energy over the compound's usual crystal, in meV per cation", "methods_and_checks": ["Single points, in VASP unless another code is named, on r²SCAN+rVV10 structures that the learned potential PET-MAD searched, at 0 K with static nuclei. One-shot HSE06 is HSE06's energy and levels on r²SCAN+rVV10's orbitals, without self-consistency. r²SCAN+rVV10's bare surface energies, as means over Wulff shapes, against 17 measured on oxides, nearly all by calorimetry on powders: 28% off on average (our mark is 25%), and 7 are too large in size; the changes between them are 79% off (mark 50%), and 37 of 49 go the right way. This missed our marks. The measurements disagree too: monoclinic ZrO2 has 3.45 J/m² by its heat of solution (Radha et al., 2009), and 1.93 by that of adsorbing water (Drazin and Castro, 2015). r²SCAN+rVV10's shifts of the outer atoms, against 18 from diffraction on TiO2, Al2O3, MgO and ZnO: 64% off on average (our mark is 40%), and 12 are too large in size; 16 of 18 have the right sign. This missed our marks. A search with twice the effort, from another seed, found a lower form, by over 0.02 J/m², in 0 of 40 bare films that keep their phase. The largest gain was 0.00 J/m², or 0% of their mean surface energy. The records give the forms so found, but a film with no such start may have missed as much."], "members": [{"member": "HfO2", "note": "A film that we count as having left this phase is 0.05 J/m² lower in r²SCAN+rVV10.", "r²SCAN+rVV10": 845.3, "r²SCAN": 754.5, "PBEsol": 707.6, "LDA": 797.5, "one-shot HSE06": 710.1, "HSE06": 708.2}, {"member": "ZrO2", "r²SCAN+rVV10": 745.5, "r²SCAN": 660.3, "PBEsol": 637.8, "LDA": 720.0, "one-shot HSE06": 640.3, "HSE06": 638.2}, {"member": "Hf0.5Zr0.5O2", "note": "A film that we count as having left this phase is 0.02 J/m² lower in r²SCAN+rVV10.", "r²SCAN+rVV10": 795.5, "r²SCAN": 707.5, "PBEsol": 673.0, "LDA": 758.7, "one-shot HSE06": 674.5, "HSE06": 672.4}], "agreement": {"margin": 3.0, "all methods": {"on_each_member's_sign": {"agree": 3, "disagree": 0}, "on_each_pair's_order": {"agree": 3, "disagree": 0}}, "r²SCAN against r²SCAN+rVV10": {"on_each_member's_sign": {"agree": 3, "disagree": 0}, "on_each_pair's_order": {"agree": 3, "disagree": 0}, "mean_difference": -88.0, "mean_absolute_difference_as_percent_of_the_mean_size": 11.1, "mean_absolute_difference_in_changes_between_members_as_percent_of_their_mean_size": 5.6}, "PBEsol against r²SCAN+rVV10": {"on_each_member's_sign": {"agree": 3, "disagree": 0}, "on_each_pair's_order": {"agree": 3, "disagree": 0}, "mean_difference": -123.0, "mean_absolute_difference_as_percent_of_the_mean_size": 15.4, "mean_absolute_difference_in_changes_between_members_as_percent_of_their_mean_size": 30.1}, "LDA against r²SCAN+rVV10": {"on_each_member's_sign": {"agree": 3, "disagree": 0}, "on_each_pair's_order": {"agree": 3, "disagree": 0}, "mean_difference": -36.7, "mean_absolute_difference_as_percent_of_the_mean_size": 4.6, "mean_absolute_difference_in_changes_between_members_as_percent_of_their_mean_size": 22.3}, "one-shot HSE06 against r²SCAN+rVV10": {"on_each_member's_sign": {"agree": 3, "disagree": 0}, "on_each_pair's_order": {"agree": 3, "disagree": 0}, "mean_difference": -120.0, "mean_absolute_difference_as_percent_of_the_mean_size": 15.1, "mean_absolute_difference_in_changes_between_members_as_percent_of_their_mean_size": 30.1}, "HSE06 against r²SCAN+rVV10": {"on_each_member's_sign": {"agree": 3, "disagree": 0}, "on_each_pair's_order": {"agree": 3, "disagree": 0}, "mean_difference": -122.0, "mean_absolute_difference_as_percent_of_the_mean_size": 15.4, "mean_absolute_difference_in_changes_between_members_as_percent_of_their_mean_size": 29.9}}}, {"quantity": "the film's gap, in eV", "methods_and_checks": ["Single points, in VASP unless another code is named, on r²SCAN+rVV10 structures that the learned potential PET-MAD searched, at 0 K with static nuclei. One-shot HSE06 is HSE06's energy and levels on r²SCAN+rVV10's orbitals, without self-consistency. The crystals' ionisation energies in HSE06, one-shot or self-consistent, against 9 from photoemission on oxides and GaN: 7% off on average (our mark is 10%), and 3 are too large in size; the changes between them are 71% off (mark 50%), and 24 of 27 go the right way. This missed our marks. A search with twice the effort, from another seed, found a lower form, by over 0.02 J/m², in 0 of 40 bare films that keep their phase. The largest gain was 0.00 J/m², or 0% of their mean surface energy. The records give the forms so found, but a film with no such start may have missed as much. One-shot gaps are wider than self-consistent ones by 10% in TiO2, 32% in CeO2, and within 5% of them in our other compounds that had both."], "members": [{"member": "HfO2", "note": "A film that we count as having left this phase is 0.05 J/m² lower in r²SCAN+rVV10.", "r²SCAN+rVV10": 4.82, "one-shot HSE06": 6.1, "HSE06": 5.98}, {"member": "ZrO2", "r²SCAN+rVV10": 4.26, "one-shot HSE06": 5.49, "HSE06": 5.37}, {"member": "Hf0.5Zr0.5O2", "note": "A film that we count as having left this phase is 0.02 J/m² lower in r²SCAN+rVV10.", "r²SCAN+rVV10": 4.41, "one-shot HSE06": 5.66, "HSE06": 5.54}], "agreement": {"margin": 0.05, "all methods": {"on_each_member's_sign": {"agree": 3, "disagree": 0}, "on_each_pair's_order": {"agree": 3, "disagree": 0}}, "one-shot HSE06 against r²SCAN+rVV10": {"on_each_member's_sign": {"agree": 3, "disagree": 0}, "on_each_pair's_order": {"agree": 3, "disagree": 0}, "mean_difference": 1.25, "mean_absolute_difference_as_percent_of_the_mean_size": 27.9, "mean_absolute_difference_in_changes_between_members_as_percent_of_their_mean_size": 8.9}, "HSE06 against r²SCAN+rVV10": {"on_each_member's_sign": {"agree": 3, "disagree": 0}, "on_each_pair's_order": {"agree": 3, "disagree": 0}, "mean_difference": 1.13, "mean_absolute_difference_as_percent_of_the_mean_size": 25.2, "mean_absolute_difference_in_changes_between_members_as_percent_of_their_mean_size": 8.9}}}, {"quantity": "the crystal's ionisation energy through the film's faces, as their mean, in eV", "methods_and_checks": ["Single points, in VASP unless another code is named, on r²SCAN+rVV10 structures that the learned potential PET-MAD searched, at 0 K with static nuclei. One-shot HSE06 is HSE06's energy and levels on r²SCAN+rVV10's orbitals, without self-consistency. The crystals' ionisation energies in HSE06, one-shot or self-consistent, against 9 from photoemission on oxides and GaN: 7% off on average (our mark is 10%), and 3 are too large in size; the changes between them are 71% off (mark 50%), and 24 of 27 go the right way. This missed our marks. A search with twice the effort, from another seed, found a lower form, by over 0.02 J/m², in 0 of 40 bare films that keep their phase. The largest gain was 0.00 J/m², or 0% of their mean surface energy. The records give the forms so found, but a film with no such start may have missed as much. One-shot gaps are wider than self-consistent ones by 10% in TiO2, 32% in CeO2, and within 5% of them in our other compounds that had both."], "members": [{"member": "HfO2", "note": "A film that we count as having left this phase is 0.05 J/m² lower in r²SCAN+rVV10.", "r²SCAN+rVV10": 7.7, "one-shot HSE06": 8.41, "HSE06": 8.37}, {"member": "ZrO2", "r²SCAN+rVV10": 7.6, "one-shot HSE06": 8.31, "HSE06": 8.28}, {"member": "Hf0.5Zr0.5O2", "note": "A film that we count as having left this phase is 0.02 J/m² lower in r²SCAN+rVV10.", "r²SCAN+rVV10": 7.66, "one-shot HSE06": 8.36, "HSE06": 8.31}], "agreement": {"margin": 0.05, "all methods": {"on_each_member's_sign": {"agree": 3, "disagree": 0}, "on_each_pair's_order": {"agree": 1, "disagree": 0, "too_close_to_tell": 2}}, "one-shot HSE06 against r²SCAN+rVV10": {"on_each_member's_sign": {"agree": 3, "disagree": 0}, "on_each_pair's_order": {"agree": 1, "disagree": 0, "too_close_to_tell": 2}, "mean_difference": 0.707, "mean_absolute_difference_as_percent_of_the_mean_size": 9.2, "mean_absolute_difference_in_changes_between_members_as_percent_of_their_mean_size": 10.0}, "HSE06 against r²SCAN+rVV10": {"on_each_member's_sign": {"agree": 3, "disagree": 0}, "on_each_pair's_order": {"agree": 1, "disagree": 0, "too_close_to_tell": 2}, "mean_difference": 0.667, "mean_absolute_difference_as_percent_of_the_mean_size": 8.7, "mean_absolute_difference_in_changes_between_members_as_percent_of_their_mean_size": 30.0}}}, {"quantity": "the mean surface stress, in N/m", "methods_and_checks": ["Single points, in VASP unless another code is named, on r²SCAN+rVV10 structures that the learned potential PET-MAD searched, at 0 K with static nuclei. One-shot HSE06 is HSE06's energy and levels on r²SCAN+rVV10's orbitals, without self-consistency. It hasn't been checked against measurements. A search with twice the effort, from another seed, found a lower form, by over 0.02 J/m², in 0 of 40 bare films that keep their phase. The largest gain was 0.00 J/m², or 0% of their mean surface energy. The records give the forms so found, but a film with no such start may have missed as much."], "members": [{"member": "HfO2", "note": "A film that we count as having left this phase is 0.05 J/m² lower in r²SCAN+rVV10.", "r²SCAN+rVV10": 5.76}, {"member": "ZrO2", "r²SCAN+rVV10": 4.99}, {"member": "Hf0.5Zr0.5O2", "note": "A film that we count as having left this phase is 0.02 J/m² lower in r²SCAN+rVV10.", "r²SCAN+rVV10": 5.37}]}]}